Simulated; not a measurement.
{"material": "Al0.75Sc0.25N with Mg on 8.33% of the cation sites and Ti on 8.33% of the cation sites, stress-free", "series": ["Wurtzites with 4 Mg on cation sites and 4 Ti on cation sites, in a cell of 48 formula units, stress-free: the host changes", "Al0.75Sc0.25N with n Mg on cation sites and n Ti on cation sites, in a cell of 48 formula units, stress-free: the number n changes", "Al0.75Sc0.25N with 4 X on cation sites and 4 Ti on cation sites, in a cell of 48 formula units, stress-free: the element X changes", "Al0.75Sc0.25N with 4 Mg on cation sites and 4 X on cation sites, in a cell of 48 formula units, stress-free: the element X changes"], "method": "Plane-wave PAW DFT in our DFT code, with static nuclei, in a neutral periodic cell of 48 formula units, Al28Sc12Ti4Mg4N48. Structures were searched with the learned potential PET-MAD, which also proposed the steps, and relaxed on r²SCAN+rVV10's forces at the k-point (¼, ¼, ¼). Values in r²SCAN, PBEsol and LDA are each relaxed again in that functional, on its own lattice, and HSE06's are single points on the r²SCAN+rVV10 structures. Energies, gaps and charges are taken on four k-points that include Γ, after a search for lower electronic states, which also tries spin in the main method, and in the others if the gap is narrow. A gap is between the last filled and the first empty level there, a defect's included. The smooth cutoff is centred at 570 eV, or 510 eV in HSE06. The cell's size and c/a are free, and it keeps its hexagonal or cubic shape. The cations are in one fixed quasi-random arrangement. Coordinations are Hoppe's effective ones, with their weighted bond lengths. The layered structure is the wurtzite's own cell, relaxed with each column's mean buckling held at zero, so it needn't be a minimum. Rock salt and zinc blende have a quasi-random arrangement of their own. Two cells' levels are lined up by the mean electrostatic potential at their N atoms. There is no vibrational, surface or interface energy.", "known_errors": ["The checks against measurements give mean differences, for r²SCAN+rVV10 unless another method is named. Our marks were set beforehand. A value's is in brackets, and changes between compositions or stresses have to be within 50% of their size, with 80% going the right way.", "The lattice constant a, against AlScN and GaScN films: 0.8% off on 13 values (mark 1%); the changes are 31% off; 9 of 9 go the right way. This met our marks.", "The ratio c/a, against AlScN, AlBN, GaScN and ZnMgO films: 0.9% off on 20 values (mark 1.5%); the changes are 33% off; 12 of 12 go the right way. This met our marks.", "The HSE06 gap, against AlScN, AlBN, AlYN and ZnMgO films: 12% off on 13 values (mark 10%); the changes are 39% off; 7 of 8 go the right way. This missed our marks.", "The dopant's share past which rock salt is lower than wurtzite, against where it first appears in films: 33% off on 4 values (mark 25%). This missed our marks. It's 49% against 35 to 40% in AlScN, 37% against 58% in ZnMgO, and 19% against 30% in AlCrN.", "Other dopants weren't checked, nor the effects of vacancies or strain.", "VASP's r²SCAN+rVV10 differs by 1% on 7 energies (of 339 meV per formula unit on average).", "In undoped crystals, on 33 energies (of 350 meV per formula unit on average), the differences from the RPA are 3% for r²SCAN+rVV10, 5% for r²SCAN, 9% for PBEsol, 6% for LDA and 4% for HSE06.", "A doped cell's stress-free phases are searched twice, the second time harder. So a lower form may remain.", "Another quasi-random arrangement of the dopants changed 36 energies between phases by 5% on average, and 27 meV per formula unit at most."], "energy_over_the_wurtzite_phase_meV_per_formula_unit": {"layered hexagonal (held flat)": {"r²SCAN+rVV10": 44.3, "r²SCAN": 55.0, "PBEsol": 13.8, "LDA": 2.2, "HSE06": 44.5, "methods_agree_on_the_sign": "yes"}, "rock salt": {"r²SCAN+rVV10": 53.3, "r²SCAN": 99.3, "PBEsol": -16.1, "LDA": -44.0, "HSE06": 66.8, "methods_agree_on_the_sign": "no"}, "zinc blende": {"r²SCAN+rVV10": 115.7, "r²SCAN": 114.2, "PBEsol": 107.7, "LDA": 112.2, "HSE06": 118.6, "methods_agree_on_the_sign": "yes"}}, "lowest_of_these": {"r²SCAN+rVV10": "wurtzite", "r²SCAN": "wurtzite", "PBEsol": "rock salt", "LDA": "rock salt", "HSE06": "wurtzite"}, "changes": {"from": "AlN with Sc on 25% of the cation sites, stress-free", "the layered hexagonal (held flat) phase's energy over the wurtzite phase's, in meV per formula unit": {"r²SCAN+rVV10": -67.3, "r²SCAN": -67.3, "PBEsol": -61.0, "LDA": -64.2, "HSE06": -65.2, "methods_agree_on_the_sign": "yes"}, "the rock salt phase's energy over the wurtzite phase's, in meV per formula unit": {"r²SCAN+rVV10": -104.4, "r²SCAN": -103.1, "PBEsol": -90.6, "LDA": -97.4, "HSE06": -93.5, "methods_agree_on_the_sign": "yes"}, "the zinc blende phase's energy over the wurtzite phase's, in meV per formula unit": {"r²SCAN+rVV10": 15.9, "r²SCAN": 15.3, "PBEsol": 14.3, "LDA": 15.7, "HSE06": 14.9, "methods_agree_on_the_sign": "yes"}, "the wurtzite phase's gap, in eV": {"r²SCAN+rVV10": -1.71, "r²SCAN": -1.74, "PBEsol": -1.48, "LDA": -1.46, "HSE06": -1.71, "methods_agree_on_the_sign": "yes"}, "the wurtzite phase's last filled and first empty levels, in eV": {"HSE06": [0.57, -1.14]}}, "phases": {"wurtzite": {"search": "PET-MAD relaxed 51 starts, of which 51 kept this phase, and r²SCAN+rVV10 refined 2.", "r²SCAN+rVV10": {"a_A": 3.27, "c_A": 4.978, "c_over_a": 1.522, "mean_u": 0.3966, "least_and_most_buckling_of_a_column_A": [0.3, 0.63], "volume_per_cation_site_A3": 23.05, "by_element": {"Al": {"coordination": 3.9, "bond_A": 1.901, "bader_charge_e": 2.49}, "Ti": {"coordination": 4.0, "bond_A": 1.924, "bader_charge_e": 2.04}, "Sc": {"coordination": 4.0, "bond_A": 2.081, "bader_charge_e": 1.89}, "Mg": {"coordination": 3.9, "bond_A": 2.069, "bader_charge_e": 1.7}, "N": {"coordination": 3.8, "bond_A": 1.943, "bader_charge_e": -2.24}}}, "r²SCAN": {"a_A": 3.272, "c_A": 4.998}, "PBEsol": {"a_A": 3.279, "c_A": 4.951}, "LDA": {"a_A": 3.256, "c_A": 4.892}, "gap_eV": {"r²SCAN+rVV10": 2.22, "r²SCAN": 2.23, "PBEsol": 1.95, "LDA": 1.94, "HSE06": 3.1}}, "layered hexagonal (held flat)": {"r²SCAN+rVV10": {"a_A": 3.43, "c_A": 4.28, "c_over_a": 1.248, "mean_u": 0.5, "least_and_most_buckling_of_a_column_A": [0.0, 0.0], "volume_per_cation_site_A3": 21.8, "by_element": {"Al": {"coordination": 4.5, "bond_A": 1.97, "bader_charge_e": 2.51}, "Ti": {"coordination": 4.6, "bond_A": 1.984, "bader_charge_e": 2.06}, "Sc": {"coordination": 4.9, "bond_A": 2.111, "bader_charge_e": 1.88}, "Mg": {"coordination": 4.8, "bond_A": 2.108, "bader_charge_e": 1.7}, "N": {"coordination": 4.5, "bond_A": 2.01, "bader_charge_e": -2.25}}}, "r²SCAN": {"a_A": 3.434, "c_A": 4.287}, "PBEsol": {"a_A": 3.434, "c_A": 4.269}, "LDA": {"a_A": 3.408, "c_A": 4.229}, "gap_eV": {"r²SCAN+rVV10": 1.33, "r²SCAN": 1.35, "PBEsol": 1.02, "LDA": 0.97, "HSE06": 2.17}, "last_filled_and_first_empty_levels'_shifts_from_the_wurtzite_phase_eV": {"HSE06": [0.84, -0.1]}}, "rock salt": {"search": "PET-MAD relaxed 51 starts, of which 51 kept this phase, and r²SCAN+rVV10 refined 2.", "r²SCAN+rVV10": {"a_A": 4.207, "volume_per_cation_site_A3": 18.62, "by_element": {"Al": {"coordination": 5.8, "bond_A": 2.063, "bader_charge_e": 2.53}, "Sc": {"coordination": 5.9, "bond_A": 2.16, "bader_charge_e": 1.89}, "Mg": {"coordination": 5.9, "bond_A": 2.161, "bader_charge_e": 1.71}, "Ti": {"coordination": 5.8, "bond_A": 2.073, "bader_charge_e": 2.09}, "N": {"coordination": 5.8, "bond_A": 2.091, "bader_charge_e": -2.26}}}, "r²SCAN": {"a_A": 4.214}, "PBEsol": {"a_A": 4.206}, "LDA": {"a_A": 4.171}, "gap_eV": {"r²SCAN+rVV10": 1.11, "r²SCAN": 1.13, "PBEsol": 0.76, "LDA": 0.72, "HSE06": 1.88}, "last_filled_and_first_empty_levels'_shifts_from_the_wurtzite_phase_eV": {"HSE06": [0.68, -0.54]}}, "zinc blende": {"search": "PET-MAD relaxed 51 starts, of which 51 kept this phase, and r²SCAN+rVV10 refined 2.", "r²SCAN+rVV10": {"a_A": 4.536, "volume_per_cation_site_A3": 23.33, "by_element": {"Al": {"coordination": 4.0, "bond_A": 1.911, "bader_charge_e": 2.48}, "Sc": {"coordination": 3.9, "bond_A": 2.065, "bader_charge_e": 1.86}, "Mg": {"coordination": 4.0, "bond_A": 2.065, "bader_charge_e": 1.69}, "Ti": {"coordination": 3.9, "bond_A": 1.923, "bader_charge_e": 2.01}, "N": {"coordination": 3.8, "bond_A": 1.949, "bader_charge_e": -2.22}}}, "r²SCAN": {"a_A": 4.542}, "PBEsol": {"a_A": 4.538}, "LDA": {"a_A": 4.5}, "gap_eV": {"r²SCAN+rVV10": 2.42, "r²SCAN": 2.45, "PBEsol": 2.05, "LDA": 2.04, "HSE06": 3.17}, "last_filled_and_first_empty_levels'_shifts_from_the_wurtzite_phase_eV": {"HSE06": [-0.03, 0.04]}}}, "r²SCAN+rVV10_structure_of_the_wurtzite_phase": {"cell_A": [[9.811, 0.0, 0.0], [0.0, 11.328, 0.0], [0.0, 0.0, 9.957]], "fractional_positions": {"Al": "0.0010 0.0024 0.0035; 0.1620 0.2475 0.0063; 0.9971 0.1613 0.2490; 0.1607 0.4105 0.2456; 0.9936 0.9971 0.5012; 0.9932 0.1611 0.7555; 0.9994 0.4988 0.0014; 0.1572 0.9202 0.2586; 0.9955 0.5025 0.5023; 0.1564 0.7520 0.5084; 0.9924 0.6704 0.7512; 0.1598 0.9212 0.7489; 0.3334 0.1720 0.2597; 0.5041 0.4099 0.2600; 0.5129 0.2501 0.5006; 0.3352 0.4972 0.0116; 0.5000 0.7516 0.9993; 0.5081 0.9207 0.2570; 0.5072 0.7510 0.5031; 0.5036 0.9178 0.7509; 0.8395 0.2445 0.0021; 0.6690 0.1627 0.2570; 0.8306 0.2482 0.5021; 0.6737 0.1609 0.7524; 0.8376 0.7536 0.0029; 0.8361 0.9211 0.2543; 0.6723 0.5008 0.5011; 0.8397 0.9189 0.7530", "Ti": "0.1551 0.2503 0.4936; 0.1602 0.4152 0.7546; 0.8386 0.4108 0.7486; 0.6759 0.6757 0.7507", "Sc": "0.1576 0.7526 0.9896; 0.3280 0.9993 0.0094; 0.5017 0.2527 0.0016; 0.3349 0.9920 0.4820; 0.3314 0.1615 0.7374; 0.5006 0.4148 0.7399; 0.3313 0.6771 0.2455; 0.3269 0.4999 0.4787; 0.3322 0.6712 0.7405; 0.6726 0.9953 0.9887; 0.8344 0.4114 0.2495; 0.6673 0.6701 0.2467", "Mg": "0.0025 0.6696 0.2526; 0.6741 0.9999 0.5032; 0.6660 0.5019 0.9941; 0.8375 0.7527 0.4939", "N": "0.0023 0.0040 0.1934; 0.1642 0.2457 0.2007; 0.9939 0.1643 0.4427; 0.1438 0.4090 0.4395; 0.9989 0.0047 0.6929; 0.1444 0.2533 0.6892; 0.0017 0.1668 0.9456; 0.1673 0.4152 0.9491; 0.0104 0.4934 0.1863; 0.1670 0.7687 0.1919; 0.0127 0.6568 0.4592; 0.1492 0.9110 0.4483; 0.0008 0.5032 0.6987; 0.1501 0.7578 0.7066; 0.9828 0.6545 0.9405; 0.1550 0.9282 0.9363; 0.3318 0.0063 0.2287; 0.4998 0.2467 0.2133; 0.3334 0.1844 0.4577; 0.5132 0.4130 0.4584; 0.3330 0.9846 0.6965; 0.5160 0.2388 0.6928; 0.3200 0.1731 0.9457; 0.4864 0.4223 0.9421; 0.3324 0.4846 0.2125; 0.4997 0.7674 0.1864; 0.3317 0.6822 0.4681; 0.5089 0.9044 0.4428; 0.3140 0.4919 0.6897; 0.5145 0.7574 0.6954; 0.3417 0.6577 0.9573; 0.4927 0.9073 0.9386; 0.6667 0.0035 0.2012; 0.8346 0.2348 0.1916; 0.6714 0.1769 0.4447; 0.8356 0.4150 0.4650; 0.6714 0.9980 0.7189; 0.8354 0.2433 0.6944; 0.6812 0.1742 0.9397; 0.8482 0.4056 0.9387; 0.6561 0.4913 0.2000; 0.8354 0.7643 0.1900; 0.6573 0.6583 0.4562; 0.8442 0.9233 0.4388; 0.6829 0.5051 0.7003; 0.8362 0.7567 0.7053; 0.6688 0.6821 0.9435; 0.8541 0.9119 0.9422"}}, "run_times": ["one phase's search with PET-MAD, and its r²SCAN+rVV10 relaxations in our DFT code, 6 runs (96 atoms): 96 to 254 s each on 8 vCPUs (AMD EPYC, AMD EPYC 9755, Intel Xeon).", "one route's r²SCAN+rVV10 relaxations and elastic bands in our DFT code, with starts and steps from PET-MAD (96 atoms): 620 s on 8 vCPUs (AMD EPYC 9755).", "r²SCAN+rVV10 single points in our DFT code, with a search for lower electronic states and Bader charges (96 atoms): 848 s on 8 vCPUs (AMD EPYC 9755).", "the phases, bands and saddle relaxed again in r²SCAN, in our DFT code, with steps from PET-MAD (96 atoms): 512 s on 8 vCPUs (AMD EPYC 9755).", "r²SCAN single points in our DFT code, with a search for lower electronic states (96 atoms): 361 s on 8 vCPUs (AMD EPYC 9755).", "the phases, bands and saddle relaxed again in PBEsol, in our DFT code, with steps from PET-MAD (96 atoms): 438 s on 8 vCPUs (AMD EPYC 9755).", "PBEsol single points in our DFT code, with a search for lower electronic states (96 atoms): 100 s on 8 vCPUs (AMD EPYC 9755).", "the phases, bands and saddle relaxed again in LDA, in our DFT code, with steps from PET-MAD (96 atoms): 564 s on 8 vCPUs (AMD EPYC 9755).", "LDA single points in our DFT code, with a search for lower electronic states (96 atoms): 83 s on 8 vCPUs (AMD EPYC 9755).", "HSE06 single points in our DFT code, with a search for lower electronic states (96 atoms): 72 s on one H100."]}